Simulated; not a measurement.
{"formula": "Cs4FeO3", "space_group": "P-1", "property": "orbital make-up of the electronic states", "method": {"name": "r²SCAN+U+rVV10 (U = 2.5 eV on Fe), with Löwdin's projections of the states", "program": "our DFT code", "known_error": "In our tests on eleven compounds of Cr to Ni, VASP's U, which acts on other orbitals than our DFT code's, gave the d states 1 to 9 points more of the valence edge, in one made the lowest empty state another band's, and moved the d states' centre up by up to 0.4 eV and the anion's p down by up to 0.6 in the five where those were compared, while another choice of orbitals often changes a share by 10 to 60% of itself."}, "notes": ["Our DFT code projects the states on free atoms' orbitals, made orthogonal by Löwdin's method, and our own script averages over energy, so counts and shares are approximate.", "A shell's centre is the mean energy of the middle 80% of its filled states, over all its element's atoms, and its marks are the means around their 10% and 90% points. Its count includes its share of the bonds, so a formally empty shell has one too.", "What a shell has below the lowest energy that is counted, as in the 2s bands of N, O and F, is left out, so its count can be short.", "Energies are from the valence-band top, and states are counted down to −12 eV, or −17 for Cs 5p. A shell may have gaps between its marks, so its centre is a mean and needn't be a level. Weight in a distant band can pull a mark far out, and the centre too.", "The U lowers the filled states of the shell that it acts on and raises the empty ones, so these figures depend on its size.", "The shares of the highest filled and the lowest empty state are means over any states that are degenerate with them. Those within 0.3 eV can differ, since a flatter band nearby can outweigh that state.", "The empty d shell of Cs isn't projected on, so the other atoms' shares take in part of that weight.", "These states are calculated without spin–orbit coupling, which would split Cs 5p.", "The remaining notes are on the crystal's structure and ground state.", "In our tests on oxides, the gap in r²SCAN with a U missed measured ones by 0.5 eV on average, and was about as often too wide as too narrow.", "r²SCAN+U+rVV10 can choose the wrong magnetic order, or give one to a crystal that really has none."], "caution": "Some of these results are doubtful; see the notes after them.", "structure": {"cell": {"a": 7.01, "b": 7.041, "c": 9.848, "alpha": 80.99, "beta": 71.12, "gamma": 64.21}, "sites": [["Cs", "2i", 0.0193, 0.2579, 0.4069], ["Cs", "2i", 0.207, 0.2025, 0.0099], ["Cs", "2i", 0.2661, 0.6498, 0.1477], ["Cs", "2i", 0.4442, 0.2134, 0.6191], ["Fe", "2i", 0.3136, 0.7965, 0.7638], ["O", "2i", 0.1309, 0.0193, 0.6666], ["O", "2i", 0.2664, 0.551, 0.8271], ["O", "2i", 0.4471, 0.1769, 0.206]], "relaxed_in": "r²SCAN+U+rVV10 (U = 2.5 eV on Fe)", "starting_structure": "a calculated one from the Materials Project"}, "values": {"filled_shells": {"Cs 5p": {"electrons_per_atom": 5.9, "centre_eV": -9.02, "lower_mark_eV": -9.9, "upper_mark_eV": -8.3}, "Fe 3d": {"electrons_per_atom": 6.1, "centre_eV": -3.21, "lower_mark_eV": -4.8, "upper_mark_eV": -0.2}, "O 2p": {"electrons_per_atom": 5.3, "centre_eV": -1.82, "lower_mark_eV": -3.6, "upper_mark_eV": -0.6}}, "shares_within_0.3_eV_of_the_valence_band_top_percent": {"O 2p": 46, "Fe 3d": 40, "the rest": 14}, "shares_within_0.3_eV_of_the_conduction_band_bottom_percent": {"Fe 3d": 5, "O 2p": 3, "the rest": 92}, "shares_of_the_highest_filled_state_percent": {"O 2p": 68, "Fe 3d": 26, "the rest": 7}, "shares_of_the_lowest_empty_state_percent": {"Fe 3d": 6, "O 2p": 1, "the rest": 93}}, "ground_state": {"method": "r²SCAN+U+rVV10", "program": "our DFT code", "energy_above_hull_meV_per_atom": 0, "magnetic_order": "antiferromagnetic"}, "notes_on_the_results": {"notes": ["The highest energy at which Cs 5p holds most of the states is −8.06 eV, and the next band begins 3.20 eV above that.", "The rest of the states lies in shells that aren't named, such as most elements' outer s, or in no orbital, as between the atoms. At the conduction-band bottom it is so large that the named shells are a poor description. Most metals' empty p shells aren't projected on, so their neighbours' counts and shares take in part of that weight.", "The remaining notes are on the crystal's structure and ground state.", "The electrons with a U may settle in several states, and this is the lowest that a search found in this cell."]}, "run_times": {"this_property": ["Our DFT code, r²SCAN+U+rVV10 single point with density of states (32 atoms, 36 k-points, 240-point k-mesh for the density of states, spin-polarised): 7.3 min on 16 vCPUs (AMD EPYC)."]}}